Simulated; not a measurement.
{"property": "core-level binding energies and their shifts (XPS)", "surface": "bare cubic TaN(100), distorted", "species": "GaCl3 (gallium trichloride), after a reaction on the surface. It is split into Cl2Ga (bonded to the surface's Ta) and Cl (bonded to the surface's Ta). Within the adsorbate 1 Ga–Cl bond opened.", "structure_from": "r²SCAN+rVV10 in our DFT code relaxed it, after a search with a learned potential. That search was for the whole adsorbate and met this product on the way, so other products may lie lower, and the barrier to it wasn't calculated. In that functional it lies at -4.52 eV from the clean slab and the free adsorbate.", "series": ["Core levels of the products of the adsorption of compounds of Ga on bare cubic TaN(100), distorted, changing the ligands", "Core levels of the products of the adsorption of the compounds MCl3 on bare cubic TaN(100), distorted, changing the central atom M"], "slab": "The slab was cut from the bulk crystal, with 3 atomic layers. The lowest is held at the bulk's places. The best arrangements from annealing with the learned potential PET-MAD-S were at most 0.01 eV lower in DFT. Here its cell has 48 Ta, 48 N, Ga and 3 Cl in all, on 1.54 nm², which makes 0.65 of the added species per nm². Real cubic TaN has vacancies. This perfect, thin slab distorts, which lifts one top N in four and lowers the energy by about 0.17 eV for each top Ta. That pattern is this cell's, not a measured one, and an adsorbate can change it. The clean face is metastable, as a rearranged form of a slab of 64 atoms lies about 0.9 eV lower in r²SCAN+rVV10.", "definition": "A binding energy is the energy that takes one electron out of that atom's core shell, with the other electrons relaxed and the nuclei held, as in the main line of an X-ray photoelectron spectrum (XPS). It counts from the Fermi level. For a shift from a gas, the clean face's work function is added. A shift is this line less the other, so that a positive one is a higher binding energy. Its initial-state part is the change in the depth of the shell's Kohn–Sham level without a hole, and its final-state part is the rest, which is negative where the hole is better screened. Satellites, multiplets and vibrations are left out.", "method": "Plane-wave PAW DFT in VASP 6.6.1, in r²SCAN, RPBE and PBEsol, all on that one structure, with a cutoff of 450 eV, real-space projectors, Gaussian smearing of 0.15 eV, a Γ-centred 3×3 mesh, and the Coulomb kernel cut off across the vacuum. The PAW files are Ta_pv, N_GW, Ga_d and Cl_GW. Each energy is the difference of two self-consistent total energies, with and without the hole (ΔSCF). The hole is spherical and has no spin, and the rest of the core is frozen. The runs have no spin. The electron goes to the Fermi level. Our own classical correction, for a charge and its mirror image with the calculated dipole, takes out the repulsion of the hole's periodic images. Charges are Bader's, from critic2, and count the hole's own. They're only a rough guide to a shift, since a hole makes its atom's basin swell, and the border between two atoms of one element moves easily. So a species' gain of Bader electrons overstates what the hole draws from the slab, most of all where its atom is bonded to the surface. A bond here is a distance within about 0.4 Å of the sum of two covalent radii.", "scale": "The calculation gives only differences, so each functional is made to match one measured line of each element, which no shift depends on: Ga 2p3/2 at 1116.4 eV from the Fermi level in gallium (as given by the X-Ray Data Booklet); Cl 2p3/2 at 207.39 eV in HCl gas (as given by Beach, 1985); Ta 4f7/2 at 21.6 eV from the Fermi level in tantalum (as given by the X-Ray Data Booklet); N 1s at 405.52 eV in NH3 gas (as given by Jana and Herbert, 2023).", "known_errors": "Our lab check was on faces of metals, clean and with atoms or small molecules. r²SCAN missed 19 measured shifts of the substrate's own top atoms by 0.07 eV on average, or 20% of their mean size (RPBE by 0.06 eV and PBEsol by 0.06 eV), and by 0.1 at most, and had the right sign in 15 of the 15 of 0.2 eV or more. It missed 34 binding energies by 0.20 eV on average, or 0.05% (RPBE by 0.26 eV and PBEsol by 0.27 eV), and by 0.7 at most. In a change of those from one species or surface to another it missed by 0.29 eV, or 23% of the changes' mean size. That met our own marks. It had no case like this one, with such a species on this sort of substrate, so these values' errors may be larger. The scale of Ga and Ta is set in a metallic crystal, and carries over to other materials less well. On such scales r²SCAN's binding energies of gases were off from measurements by -0.1 to +0.1 eV for Sn, -1.2 to -0.3 eV for Ti, -1.1 to -0.3 eV for Cr, +0.3 to +0.4 eV for Fe and +0.2 to +0.9 eV for Co (at most 0.3%), and no other element was tested. A distance between such a line and another element's has that error too, and shifts between like compounds should be surer. On the molecules by which we chose the PAW files, r²SCAN's shifts differed on average from those of all-electron PySCF, whose whole core relaxes, by 0.04 eV for Ga (2%; 4 molecules; 0.29 eV in the final-state part alone), 0.09 eV for Cl (3%; 7 molecules; 0.03 eV in the final-state part alone), 0.19 eV for Ta (6%; 3 molecules; 0.07 eV in the final-state part alone) and 0.04 eV for N (1%; 8 molecules; 0.02 eV in the final-state part alone). In tests on Al, Cu or Ru, a line moved by 0.02 eV on average and 0.07 at most with the holes twice as far apart, at the same coverage (6 holes, in PBEsol); by 0.01 eV on average and 0.02 at most with a finer k-mesh (6 holes, in PBEsol); by 0.04 eV on average and 0.14 at most with a cutoff of 600 eV and exact projectors (6 holes, in r²SCAN). At the top of a tall species the holes' distance moved one by 0.11 eV. No thicker slab of a metal was tested. No shift of a surface species from a free molecule was checked against measurements, and such a one also has the error of the face's vacuum level. The lines are for this coverage, and include the field of the species in the other cells. In three PBEsol tests outside metals, a quarter of the coverage moved a line by 0.14 to 0.37 eV, or 14 to 27% of the species' change to the vacuum level. A line also depends on its structure: bonds 0.02 Å shorter moved one molecule's Hf 4f by 0.22 eV.", "substrate": {"about": "Its own lines are of a hole in a supercell of 128 atoms of the bulk crystal, at the slab's calculated lattice. The scales' crystals have lattices of their own, so even a pure metal's line can differ a little from the one that sets its scale.", "doubt": "Ta's levels in the clean slab's middle lie 0.8 eV higher than the bulk's, from the Fermi level in r²SCAN. So the slab is probably too thin, or too distorted, and its lines and shifts may be off by as much.", "binding_energy_eV": {"Ta 4f7/2": {"r²SCAN": 24.02, "RPBE": 23.92, "PBEsol": 23.89}, "N 1s": {"r²SCAN": 398.42, "RPBE": 398.45, "PBEsol": 398.64}}, "clean_face's_work_function_eV": {"r²SCAN": 3.28, "RPBE": 3.18, "PBEsol": 3.49}, "work_function_with_the_species_in_r²SCAN_eV": 3.98}, "lines": [{"line": "Ga 2p3/2", "atom": "Ga1", "which_is": "Ga in Cl2Ga, bonded to 2 Cl, and to Ta of the surface", "atoms_like_it_with_itself": 1, "bond_lengths_ang": {"Cl": [2.52, 2.58], "surface Ta": [2.78]}, "height_over_the_clean_face's_outermost_heavy_atom_ang": 1.9, "binding_energy_eV": {"r²SCAN": 1116.96, "RPBE": 1116.93, "PBEsol": 1116.94}, "in_r²SCAN": {"bader_charge_without_and_with_the_hole_e": [0.6, 0.54], "species'_gain_of_bader_electrons_with_the_hole": 1.01, "correction_for_the_hole's_images_already_included_eV": 0.0}}, {"line": "Cl 2p3/2", "atom": "Cl2", "which_is": "Cl, bonded to Ta of the surface", "atoms_like_it_with_itself": 1, "bond_lengths_ang": {"surface Ta": [2.39]}, "height_over_the_clean_face's_outermost_heavy_atom_ang": 1.9, "binding_energy_eV": {"r²SCAN": 198.4, "RPBE": 198.42, "PBEsol": 198.38}, "in_r²SCAN": {"bader_charge_without_and_with_the_hole_e": [-0.67, -0.01], "species'_gain_of_bader_electrons_with_the_hole": 0.46, "correction_for_the_hole's_images_already_included_eV": -0.02}}, {"line": "Cl 2p3/2", "atom": "Cl3", "which_is": "Cl in Cl2Ga, bonded to Ga, and to Ta of the surface", "atoms_like_it_with_itself": 2, "bond_lengths_ang": {"Ga": [2.58], "surface Ta": [2.52]}, "height_over_the_clean_face's_outermost_heavy_atom_ang": 1.9, "binding_energy_eV": {"r²SCAN": 199.01, "RPBE": 199.01, "PBEsol": 199.0}, "in_r²SCAN": {"bader_charge_without_and_with_the_hole_e": [-0.67, -0.04], "species'_gain_of_bader_electrons_with_the_hole": 0.57, "range_of_the_like_atoms'_initial-state_shifts_from_this_one_eV": [0.0, 0.05], "correction_for_the_hole's_images_already_included_eV": -0.01}}, {"line": "Ta 4f7/2", "atom": "Ta4", "which_is": "surface Ta bonded to 5 N, and to Cl of the species", "atoms_like_it_with_itself": 3, "bond_lengths_ang": {"N": [2.19, 2.2, 2.25, 2.28, 2.32], "species Cl": [2.39]}, "height_over_the_clean_face's_outermost_heavy_atom_ang": -0.5, "binding_energy_eV": {"r²SCAN": 24.04, "RPBE": 23.89, "PBEsol": 23.85}, "shifts": [{"from": "the substrate's own line", "eV": {"r²SCAN": 0.02, "RPBE": -0.03, "PBEsol": -0.04}, "initial-state_part_in_r²SCAN_eV": -0.04, "final-state_part_in_r²SCAN_eV": 0.06}], "in_r²SCAN": {"bader_charge_without_and_with_the_hole_e": [2.0, 1.49], "range_of_the_like_atoms'_initial-state_shifts_from_this_one_eV": [-0.07, 0.04], "correction_for_the_hole's_images_already_included_eV": 0.0}}, {"line": "Ta 4f7/2", "atom": "Ta5", "which_is": "surface Ta bonded to 5 N, and to Ga of the species", "atoms_like_it_with_itself": 1, "bond_lengths_ang": {"N": [2.16, 2.17, 2.18, 2.27, 2.33], "species Ga": [2.78]}, "height_over_the_clean_face's_outermost_heavy_atom_ang": -0.7, "binding_energy_eV": {"r²SCAN": 23.68, "RPBE": 23.54, "PBEsol": 23.52}, "shifts": [{"from": "the substrate's own line", "eV": {"r²SCAN": -0.34, "RPBE": -0.38, "PBEsol": -0.37}, "initial-state_part_in_r²SCAN_eV": -0.44, "final-state_part_in_r²SCAN_eV": 0.1}], "in_r²SCAN": {"bader_charge_without_and_with_the_hole_e": [1.73, 1.21], "correction_for_the_hole's_images_already_included_eV": 0.0}}], "agreement_of_the_functionals": {"shifts_whose_sign_they_agree_on": 1, "shifts_whose_sign_they_disagree_on": 0, "other_shifts_within_0.1_eV_of_zero_in_one_or_more": 1, "their_mean_span": "0.05 eV, or 26% of the shifts' mean size"}, "clean_face's_top_atoms'_binding_energies_in_r²SCAN_eV": ["Ta bonded to 5 N, 0.7 Å deep: 23.85"], "structure": {"about": "In Å, with z along the outward normal. The atoms with lines are numbered, and the rest of the species and the slab's nearest atoms follow.", "cell_ang": [[12.409, 0.0, 0.0], [0.0, 12.409, 0.0], [0.0, 0.0, 17.0]], "atoms": ["Ga1 0.00 0.00 0.00", "Cl2 0.76 -3.67 -0.07", "Cl3 0.57 2.51 0.00", "Ta4 0.56 -3.64 -2.45", "Ta5 0.61 -0.75 -2.61", "Cl -2.51 -0.30 -0.03", "N 2.25 -2.15 -2.52", "N -1.02 -2.14 -2.28", "N 0.62 -0.44 -4.77", "N -0.90 -5.29 -2.30", "N -0.87 0.96 -2.38", "N 0.62 -3.87 -4.72", "N 2.20 -5.28 -2.51", "N 2.20 0.95 -2.52", "Ta 0.53 2.61 -2.52", "Ta -2.44 -0.55 -2.55", "Ta -0.78 -2.15 -4.55", "Ta 2.03 -2.16 -4.71", "Ta -2.39 -3.73 -2.64", "Ta -1.08 0.94 -4.61", "Ta -1.07 -5.24 -4.62", "N -1.04 -8.31 -2.20", "N -4.03 1.00 -2.47", "Ta 2.33 0.95 -4.73", "Ta 0.54 -6.90 -2.63", "Ta 3.87 -0.50 -2.60", "Ta 2.32 -5.21 -4.73", "Ta 3.84 -3.81 -2.61", "N 2.21 -8.34 -2.51", "N -4.07 -2.16 -2.51"]}, "run_times": ["the ground state of a slab in VASP, in PBEsol and then RPBE and then r²SCAN (100 atoms): 2,557 s on 16 vCPUs (Intel Xeon).", "a core hole of a slab in VASP, in PBEsol and then RPBE and then r²SCAN, 5 runs (100 atoms): 1,706 to 2,610 s each on 16 vCPUs (AMD EPYC, Intel Xeon)."]}